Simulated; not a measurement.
{"formula": "K2SbF5", "space_group": "P2_1/c", "property": "spin–orbit splittings at the band edges", "method": {"name": "r²SCAN with spin–orbit coupling", "program": "dft", "known_error": "In our tests on 11 semiconductors with no atom heavier than tellurium, r²SCAN's split-off energies were typically 5% under the measured ones (in Carrier and Wei, arXiv:cond-mat/0403409), while its gaps are usually too narrow, and its spin splittings have had only one test against measurement (Sakano et al., arXiv:1205.3005)."}, "notes": ["The bands, and so the gap, were made self-consistent with spin–orbit coupling, with no atom moved.", "The crystal has an inversion, which with time reversal keeps every level twofold, so no band's spins are split.", "Coordinates of k are in the reciprocal axes of the conventional cell.", "The remaining notes are on the crystal's structure and ground state.", "The gap of a halide in r²SCAN is typically 25 to 35% too narrow, by our tests."], "structure": {"cell": {"a": 7.486, "b": 6.508, "c": 12.551, "beta": 115.46}, "sites": [["K", "4e", 0.0024, 0.2338, 0.3802], ["K", "4e", 0.3562, 0.7475, 0.9582], ["Sb", "4e", 0.3223, 0.2274, 0.2043], ["F", "4e", 0.0406, 0.204, 0.6141], ["F", "4e", 0.2069, 0.0205, 0.2823], ["F", "4e", 0.2429, 0.0091, 0.0725], ["F", "4e", 0.2765, 0.0522, 0.8137], ["F", "4e", 0.326, 0.0724, 0.5706]], "relaxed_in": "r²SCAN", "starting_structure": "a calculated one from the Materials Project"}, "values": {"r²SCAN_gap_without_the_coupling_eV": 5.17, "r²SCAN_gap_with_the_coupling_eV": 5.14, "valence_top_at": "near k = (0.17, 0, 0.33)", "conduction_bottom_at": "near k = (0.5, 0.19, 0)", "valence_spin_splitting_meV": 0, "valence_spin_splitting_coefficient_α_eV_Å": 0, "conduction_spin_splitting_meV": 0, "conduction_spin_splitting_coefficient_α_eV_Å": 0}, "ground_state": {"method": "r²SCAN", "program": "dft", "energy_above_hull_meV_per_atom": 0, "magnetic_order": "none"}, "notes_on_the_results": {"notes": ["Without the coupling, neither edge is a threefold level that lies clear of the other bands, so no split-off energy is given."]}, "run_times": {"this_property": ["r²SCAN+SOC single point with band energies (32 atoms, 18 k-points, with a search for the band edges over many further k-points): 35 s on 16 vCPUs (AMD EPYC)."]}}